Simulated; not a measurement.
{"formula": "TaPd3Au4", "space_group": "C2/m", "property": "Mössbauer parameters", "of": {"nucleus": "197Au"}, "method": {"name": "r²SCAN", "program": "dft", "known_error": "Those of linear gold(I) were 11 to 38% too small, and those of square-planar gold(III) up to 1.9 mm/s off, most of all where the measured one is near zero."}, "notes": ["Spin–orbit coupling is left out, which can move the gradients at and beside Ta and Au. In our tests it moved some heavy elements' by next to nothing, and Bi's in Bi₂Se₃ by over half."], "structure": {"cell": {"a": 5.63, "b": 11.383, "c": 4.913, "beta": 123.94}, "sites": [["Ta", "2a", 0, 0, 0], ["Pd", "2b", 0, 0.5, 0], ["Pd", "4h", 0, 0.119, 0.5], ["Au", "4g", 0, 0.2461, 0], ["Au", "4h", 0, 0.3769, 0.5]], "relaxed_in": "r²SCAN", "starting_structure": "a calculated one from the Alexandria database"}, "values": {"sites": {"Au1": {"isomer_shift_mm_per_s": null, "quadrupole_splitting_mm_per_s": 0.94, "Vzz_1e21_V_per_m2": 8.76, "asymmetry": 0.29, "Vzz_axis": "along b (along its bonds to Pd and Ta)"}, "Au2": {"isomer_shift_mm_per_s": null, "quadrupole_splitting_mm_per_s": -0.78, "Vzz_1e21_V_per_m2": -6.92, "asymmetry": 0.65, "Vzz_axis": "at 90° to its shortest bond (to Au)"}}}, "ground_state": {"method": "r²SCAN", "program": "dft", "energy_above_hull_meV_per_atom": 76, "magnetic_order": "none"}, "notes_on_the_results": {"notes": ["The parameters are for atoms at rest. Velocities are for the γ ray of 77.3 keV. The splitting has the sign of eQVzz, for the ground level's tabulated quadrupole moment Q of +547 mb (Stone, IAEA, INDC(NDS)-0833, 2021). A site's number counts its element's sites in the structure's order.", "At Au1 the isomer shift comes out as +1.15 mm/s.", "At Au2 the isomer shift comes out as +1.58 mm/s.", "By Löwdin's projections in the DFT code, Au1's d orbitals hold 9.69 electrons, and dxy + dx²−y² − (dxz + dyz)/2 − dz² is +0.08, with z along the axis of Vzz; Au2's d orbitals hold 9.63 electrons, and dxy + dx²−y² − (dxz + dyz)/2 − dz² is −0.06, with z along the axis of Vzz. These counts move charge from anions to cations, so they compare only between sites with like neighbours, and to about 0.03 electron. A positive imbalance makes Vzz more positive, but uneven p orbitals, which aren't counted, often outweigh it.", "The isomer shift is against a source in Pt, from the density at the nucleus by a straight line that is fitted to the measured shifts of 12 sites. It misses those by nearly a fifth of their range, so the shift isn't given as a value."]}, "run_times": {"this_property": ["r²SCAN single point with electric field gradients (8 atoms, 3,240 k-points): 1.7 min on 16 vCPUs (Intel Xeon).", "r²SCAN single point with electric field gradients on a coarser k-mesh as a check (8 atoms, 1,440 k-points): 2.1 min on 4 vCPUs (Intel Xeon).", "r²SCAN single point (8 atoms, 720 k-points): 16 s on 16 vCPUs (AMD EPYC).", "Together these used 40 vCPU-minutes."]}}